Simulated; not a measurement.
{"formula": "Y2PtAl", "space_group": "P2_1/m", "property": "optical response and colour of a metal", "method": {"name": "r²SCAN", "program": "dft", "known_error": "In our tests on 21 metals, its reflectance near 633 nm missed the measured one by 4 percentage points in the median, but by 19 to 28 in copper, TiN and AuAl₂, and in an earlier test by 38 in VN."}, "notes": ["The spectrum is that of independent particles, without local fields or spin–orbit coupling. The free electrons' damping isn't calculated, but taken as 0.1 eV. The transitions between bands are smeared by 0.1 eV, and their lifetimes, which would smooth peaks and dips, are left out.", "A reflectance is a flat surface's at normal incidence, and the colour is that of its mirror reflection in daylight. They and ε are means over polarisations. The film is free-standing and has that mean ε, and the sunlight is AM1.5G. The sphere is far smaller than the wavelength, and a value for a range is a mean over photon energy.", "The lowest plasmon is taken as the first energy at which ε₁ rises through zero with an ε₂ under 2, or under 5 if that zero is sharp. The strongest peak of energy loss can lie far higher. Over 8 eV ε₁ often grazes zero, so the plasmon can be many eV wide, and another zero could have counted. Its energy hasn't been tested against measurement."], "structure": {"cell": {"a": 5.987, "b": 4.435, "c": 7.596, "beta": 111.6}, "sites": [["Y", "2e", 0.1733, 0.25, 0.4116], ["Y", "2e", 0.7363, 0.25, 0.9293], ["Pt", "2e", 0.1716, 0.25, 0.7909], ["Al", "2e", 0.6182, 0.25, 0.2845]], "relaxed_in": "r²SCAN", "starting_structure": "a calculated one from the Alexandria database"}, "values": {"unscreened_plasma_energy_of_free_electrons_eV": 3.0, "least_unscreened_plasma_energy_over_polarisations_eV": 2.2, "polarisation_of_plasmon_and_onset": "in the direction in which the crystal conducts best", "lowest_plasmon_eV": 13.16, "interband_onset_eV": null, "reflectance_percent": {"450 nm": 38, "550 nm": 55, "633 nm": 58, "650 nm": 59}, "permittivity_at_633_nm": {"ε1": -6.3, "ε2": 14}, "interband_ε2": {"0.5 eV": 60, "0.75 eV": 53, "1 eV": 40, "1.25 eV": 29, "1.5 eV": 22, "2 eV": 13, "3 eV": 5.8, "5 eV": 7.2}, "plasmonic_quality_−ε1/ε2_at_633_nm": 0.46, "colour_CIELAB": {"L*": 79, "a*": -3, "b*": 16, "C*": 16}, "sunlight_absorbed_by_an_opaque_piece_percent": 42, "daylight_through_a_10_nm_film_percent": 38, "width_of_hyperbolic_range_eV": 0.0, "absorption_of_a_small_sphere_in_water_um2_per_um3": {"400 to 700 nm": 28, "700 to 1350 nm": 5.8}, "mean_interband_ε2_from_800_to_2500_nm": 40}, "ground_state": {"method": "r²SCAN", "program": "dft", "energy_above_hull_meV_per_atom": 57, "magnetic_order": "none"}, "notes_on_the_results": {"notes": ["The free electrons' plasma energy is 3.00 eV (3.4 along b, 3.2 at 54° from a and 2.2 at 33° from c). The plasmon is given for light polarised in the direction in which the crystal conducts best. That polarisation's ε₁ first rises through zero at 2.63 eV, but with an ε₂ of 6.2 that is too damped to count as a plasmon. The lowest zero that is sharp, or has little loss, is the plasmon at 13.16 eV.", "Up to 8 eV, the mean ε₂ of the transitions between bands has a local peak of 9.4 at 4.0 eV. For light polarised in the direction in which the crystal conducts best, the ε₂ of the transitions between bands is already over 1 at 0.3 eV, the lowest energy that is looked at, so no onset is given. A clear window, in which it stays under 1 just above the plasmon, is looked for only where the plasmon lies under 5 eV.", "At 633 nm, depending on the polarisation, the reflectance runs from 56 to 63%, a contrast of 8 points by the unrounded values.", "Between 0.5 and 5 eV, a small sphere of it in water absorbs with its most prominent peak at 2.76 eV, where its cross-section for each volume is 39 μm² per μm³ and ε is −3.1 + 6.4i for the polarisation that absorbs most. By 5 eV that cross-section has risen further, to 59. The sphere's plasmon needs ε₁ near −3.5 and a small ε₂.", "From 4.44 eV to 5.77 eV, ε₁ is negative for one polarisation and positive for another, and that is the widest of several such stretches. But to count as hyperbolic it has to be larger in size than ε₂ in both, and no such range is 0.05 eV wide. Within that stretch it comes nearest at 5.29 eV, where ε is −1.4 + 8.1i along b and 1.3 + 7.3i along a."]}, "run_times": {"this_property": ["r²SCAN single point with independent-particle optics (8 atoms, 300 k-points, 150-point k-mesh for the optics, 127 bands, k·p interpolation between the k-points): 1.9 min on 4 vCPUs (Intel Xeon)."]}}